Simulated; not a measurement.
{"formula": "YPd3Al2", "space_group": "P6/mmm", "property": "optical response and colour of a metal", "method": {"name": "r²SCAN", "program": "dft", "known_error": "In our tests on 21 metals, its reflectance near 633 nm missed the measured one by 4 percentage points in the median, but by 19 to 28 in copper, TiN and AuAl₂, and in an earlier test by 38 in VN."}, "notes": ["The spectrum is that of independent particles, without local fields or spin–orbit coupling. The free electrons' damping isn't calculated, but taken as 0.1 eV. The transitions between bands are smeared by 0.1 eV, and their lifetimes, which would smooth peaks and dips, are left out.", "A reflectance is a flat surface's at normal incidence, and the colour is that of its mirror reflection in daylight. They and ε are means over polarisations. The film is free-standing and has that mean ε, and the sunlight is AM1.5G. The sphere is far smaller than the wavelength, and a value for a range is a mean over photon energy.", "The lowest plasmon is taken as the first energy at which ε₁ rises through zero with an ε₂ under 2, or under 5 if that zero is sharp. The strongest peak of energy loss can lie far higher."], "caution": "The crystal's structure or ground state is in some doubt; see the notes after the results.", "structure": {"cell": {"a": 5.544, "c": 3.924}, "sites": [["Y", "1a", 0, 0, 0], ["Pd", "3g", 0.5, 0, 0.5], ["Al", "2c", "1/3", "2/3", 0]], "relaxed_in": "r²SCAN", "starting_structure": "a calculated one from the Alexandria database"}, "values": {"unscreened_plasma_energy_of_free_electrons_eV": 5.62, "least_unscreened_plasma_energy_over_polarisations_eV": 3.99, "polarisation_of_plasmon_and_onset": "along c", "lowest_plasmon_eV": 3.19, "interband_onset_eV": null, "width_of_clear_window_above_plasmon_eV": 0.0, "reflectance_percent": {"450 nm": 41, "550 nm": 59, "633 nm": 62, "650 nm": 62}, "permittivity_at_633_nm": {"ε1": -6.3, "ε2": 11}, "interband_ε2": {"0.5 eV": 41, "0.75 eV": 34, "1 eV": 28, "1.25 eV": 20, "1.5 eV": 15, "2 eV": 10, "3 eV": 8.1, "5 eV": 7.0}, "plasmonic_quality_−ε1/ε2_at_633_nm": 0.57, "colour_CIELAB": {"L*": 80, "a*": -3, "b*": 16, "C*": 16}, "sunlight_absorbed_by_an_opaque_piece_percent": 37, "daylight_through_a_10_nm_film_percent": 40, "width_of_hyperbolic_range_eV": 0.0, "absorption_of_a_small_sphere_in_water_um2_per_um3": {"400 to 700 nm": 27, "700 to 1350 nm": 5.5}, "mean_interband_ε2_from_800_to_2500_nm": 27}, "ground_state": {"method": "r²SCAN", "program": "dft", "energy_above_hull_meV_per_atom": 65, "magnetic_order": "none"}, "notes_on_the_results": {"notes": ["The free electrons' plasma energy is 5.62 eV (4.0 across c and 7.9 along c). The plasmon is given for light polarised along c, where the crystal conducts best. With the transitions between bands, the lowest plasmon lies at 3.19 eV, where that polarisation's ε₁ rises through zero and ε₂, with the free electrons' part, is 4.2. With such a loss a zero counts only if its width is under a fifth of its energy, and this one's width is 0.63 eV. By axis, the lowest plasmons are: none under 8 eV (a zero at 2.55 eV is too damped) across c and 3.19 eV along c.", "Up to 8 eV, the mean ε₂ of the transitions between bands has a local peak of 9.1 at 4.3 eV. For light polarised along c, the ε₂ of the transitions between bands is already over 1 at 0.3 eV, the lowest energy that is looked at, so no onset is given. It is over 1 at the plasmon, so no clear window, in which it would stay under 1, opens there.", "At 633 nm, by axis, ε is −2.1 + 14i across c and −15 + 5.9i along c. Depending on the polarisation, it reflects 51% across c and 84% along c, a contrast of 33 points.", "Between 0.5 and 5 eV, a small sphere of it in water absorbs with its most prominent peak at 3.08 eV, where its cross-section for each volume is 41 μm² per μm³ and ε is −1.5 + 4.1i for the polarisation that absorbs most. By 5 eV that cross-section has risen further, to 60. The sphere's plasmon needs ε₁ near −3.5 and a small ε₂.", "From 4.22 eV to 5.42 eV, ε₁ is negative for one polarisation and positive for another, and that is the widest of several such stretches. But to count as hyperbolic it has to be larger in size than ε₂ in both, and no such range is 0.05 eV wide. Within that stretch it comes nearest at 5.00 eV, where ε is 1.4 + 7.0i across c and −4.1 + 7.0i along c.", "The remaining notes are on the crystal's structure and ground state.", "The crystal lies 65 meV per atom above another structure of this formula, one from OQMD in space group P6_3/mmc."]}, "run_times": {"this_property": ["r²SCAN single point with independent-particle optics (6 atoms, 704 k-points, 90 bands, k·p interpolation between the k-points): 33 s on 4 vCPUs (Intel Xeon)."]}}